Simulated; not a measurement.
{"material": "amorphous SiO₂/largely crystalline HfO₂ with an oxide layer of 75% Sn and 25% Mg", "family": "dipole layers between amorphous silica and largely crystalline hafnia", "design": {"dopant": "Sn", "codopant": "Mg", "share": 25}, "added_cations_1e14_per_cm2": {"Mg": 1.81, "Sn": 5.44}, "method": "Learned potentials made this structure. NEP89 quenched the two films, and PET-MAD relaxed them, and then, with every mass set to 25 u, melted the middle of the stack at 5000 K, held it at 3200 K for 4.5 ps, cooled it to 1400 K in 9 ps and then to 100 K, and relaxed it. r²SCAN at 500 eV (PAW, Γ point, dipole correction) then relaxed it for up to 12 steps, towards 0.12 eV/Å. Atoms tagged 0 stayed where the potentials put them, and those tagged 2 moved as one body. The undoped stacks' and crystalline oxides' values were calculated beforehand in the DFT code, with the same PAW files. A threshold shift is the vacuum step of a blank, which is the same stack with a layer of HfO₂, less this stack's.", "check_against_measurements": "This method missed its check: for six elements, differences between mean shifts were 0.32 V off, where 0.25 was allowed and predicting no change gives 0.44. That supports a large change's direction, and not its size. The other quantities are unchecked. No measured shift was compared for Sn.", "limits": "There is no silicon channel, gate metal or fixed charge, and the layer was put at the interface by hand. The potentials have no explicit long-range electrostatics. PET-MAD's energies favour large dipoles more than r²SCAN's do, so it probably exaggerates differences between layers. The slab's free faces can set its gap. The melt's height is fixed by an assumed volume for each oxide, which the added thickness mostly repeats.", "note": "This is one small glass. Its step scatters from glass to glass by 0.6 to 1.2 V, depending on the layer, so only the mean of many is a prediction. A state's shares are as the DFT code divides it among the atoms, and another division would give other shares.", "zero_of_the_shifts": "The blank only adds HfO₂ to HfO₂, which should shift nothing, yet its vacuum step lies 0.26 ± 0.05 V from that of the stack with no layer, for an unknown cause. So the zero of these shifts is unsure by about that much, and those from the blank were mostly more negative than the measured ones. This layer's mean shift is negative from the blank and positive from the stack with no layer, so the calculation doesn't show which way it moves a threshold.", "threshold_shift_of_all_cells_V": {"mean": -0.098, "standard_error": 0.077, "cells": 116, "mean_from_the_stack_with_no_layer": 0.179}, "r2SCAN": {"vacuum_step_hafnia_less_silica_eV": -1.785, "slab_gap_eV": 3.173, "highest_filled_state_shares": {"Si": 0.02, "O": 0.96, "Hf": 0.01, "Sn": 0.01, "Mg": 0.01}, "lowest_empty_state_shares": {"Si": 0.02, "O": 0.58, "Hf": 0.05, "Sn": 0.34, "Mg": 0.01}, "threshold_shift_V": -0.048, "largest_force_left_eV_per_angstrom": 0.119, "dopants": {"Mg": {"effective_coordination_number": 4.19, "oxygen_bond_angstrom": 2.076, "share_of_its_oxygens_on_Si": 0.43, "share_of_its_oxygens_on_Hf": 0.57}, "Sn": {"effective_coordination_number": 4.97, "oxygen_bond_angstrom": 2.029, "share_of_its_oxygens_on_Si": 0.38, "share_of_its_oxygens_on_Hf": 0.62}}, "Si_O_Si_bridges": 42, "oxygens_on_one_Si": 12, "O_O_bonds": 0}, "structure_from_the_learned_potentials": {"cell_angstrom": [10.5, 10.5, 29.0], "elements": "Si O O O O Si O Si O O O O O O O O Si O O O O Si Si O Si Si Si Si O O O O O O O O O Si O O O Si Si O O O Si O Si Si Si Si O O Si O O O O O O O Si Si O O Si Si O Si O O Hf O O O Hf O O Hf O Hf Hf Hf O O O Hf Hf Hf O O O O O O O O O O O Hf O Hf Hf O O O Hf Hf O Hf O Hf O O O O O Hf Hf O O O O O Hf O O O O Hf Hf O Hf O O O O O O O Hf Hf O O O Sn Sn O Mg O Sn O O O O O O O Mg Sn O Sn Sn O", "tags": "1111100110011010000000000111011101111111110010011001101101101011000000012121111111212112121212121221222211211111112122222122211122122111222212221111111111111111111111", "positions_angstrom": [[10.491, 9.244, 10.903], [5.657, 3.554, 14.026], [7.575, 9.922, 12.93], [0.574, 7.78, 10.847], [3.872, 0.144, 10.258], [8.188, 0.898, 6.911], [1.486, 5.811, 5.263], [3.615, 10.434, 11.844], [2.126, 6.328, 12.452], [5.612, 6.841, 7.259], [10.018, 4.666, 8.522], [8.545, 3.51, 10.527], [9.26, 0.959, 14.287], [2.063, 1.444, 7.883], [8.988, 9.208, 10.278], [3.98, 1.221, 5.934], [5.26, 0.381, 6.505], [0.76, 6.857, 7.578], [5.217, 0.581, 8.105], [10.128, 4.132, 6.015], [8.543, 2.496, 7.238], [6.962, 6.324, 8.058], [1.515, 7.2, 6.172], [6.756, 0.891, 6.099], [4.861, 9.972, 9.213], [0.968, 6.312, 11.371], [9.816, 2.444, 10.813], [9.015, 0.192, 12.864], [9.312, 0.175, 5.937], [2.498, 0.999, 12.299], [7.629, 5.554, 11.872], [5.856, 3.776, 11.368], [3.102, 7.544, 6.385], [10.241, 9.7, 12.46], [5.3, 8.631, 13.996], [3.346, 3.463, 12.534], [6.282, 9.434, 9.855], [2.006, 2.504, 12.671], [1.076, 10.227, 10.162], [10.405, 1.808, 9.396], [6.737, 5.384, 9.414], [6.067, 10.036, 13.555], [1.259, 4.335, 5.976], [4.125, 8.691, 8.52], [1.403, 5.59, 9.951], [7.865, 5.227, 7.192], [2.407, 1.551, 6.252], [10.176, 5.69, 12.157], [8.779, 5.668, 12.976], [0.943, 5.465, 8.399], [9.067, 4.085, 7.271], [7.771, 9.169, 9.226], [5.059, 0.254, 12.517], [0.387, 9.993, 7.802], [8.359, 7.664, 15.281], [1.339, 9.987, 15.847], [1.448, 0.438, 5.556], [8.993, 1.343, 11.708], [6.51, 4.66, 18.084], [7.754, 7.709, 8.49], [0.683, 2.869, 11.686], [8.077, 10.421, 8.257], [7.194, 4.5, 10.732], [4.887, 4.122, 12.701], [0.643, 8.482, 5.619], [5.111, 9.277, 6.18], [0.287, 9.986, 6.178], [4.492, 8.036, 7.063], [2.027, 2.975, 5.518], [0.948, 0.635, 8.803], [1.867, 4.512, 7.479], [3.16, 8.923, 12.137], [8.622, 9.833, 22.199], [7.147, 8.611, 15.734], [4.741, 9.826, 23.685], [8.741, 4.431, 14.091], [10.258, 1.138, 19.544], [1.219, 7.883, 17.632], [8.968, 9.851, 20.097], [5.147, 8.073, 16.106], [5.216, 6.218, 15.918], [4.956, 8.093, 19.639], [0.788, 1.071, 23.296], [2.388, 9.98, 17.628], [7.507, 1.084, 21.916], [3.646, 6.383, 20.083], [8.875, 8.135, 18.24], [6.039, 1.079, 23.309], [7.64, 6.349, 18.402], [3.379, 6.317, 22.205], [6.181, 2.722, 19.632], [1.932, 9.819, 23.723], [8.897, 6.238, 20.02], [4.742, 6.32, 23.687], [6.18, 6.382, 19.878], [1.934, 6.316, 23.724], [8.795, 1.002, 18.13], [7.187, 6.332, 23.737], [1.937, 2.818, 23.723], [9.019, 4.569, 17.99], [4.792, 4.576, 21.722], [0.79, 8.07, 23.3], [4.788, 1.074, 21.724], [0.789, 4.569, 23.299], [2.589, 2.962, 18.196], [6.309, 8.109, 18.014], [4.745, 2.828, 23.678], [8.344, 6.332, 16.302], [7.604, 2.817, 18.18], [10.354, 8.161, 19.564], [6.285, 0.683, 14.72], [4.971, 0.97, 19.676], [3.932, 2.803, 16.491], [10.348, 4.546, 19.582], [10.034, 1.083, 21.712], [2.961, 7.702, 15.031], [10.039, 8.078, 21.716], [4.792, 8.069, 21.727], [9.992, 9.833, 23.67], [6.038, 4.579, 23.311], [8.625, 6.332, 22.205], [1.229, 1.456, 17.362], [7.51, 8.081, 21.919], [7.188, 2.83, 23.731], [7.184, 9.83, 23.728], [0.919, 9.927, 19.229], [5.113, 4.603, 19.62], [6.261, 9.802, 19.947], [2.261, 1.069, 21.908], [9.993, 6.327, 23.678], [8.929, 2.87, 19.994], [8.623, 2.833, 22.2], [3.378, 9.82, 22.206], [3.71, 9.734, 20.086], [7.627, 9.772, 18.483], [3.763, 4.778, 18.097], [10.036, 4.581, 21.716], [2.265, 8.068, 21.915], [7.509, 4.586, 21.921], [2.261, 4.568, 21.91], [3.679, 2.935, 20.011], [9.995, 2.829, 23.672], [6.04, 8.076, 23.314], [3.377, 2.821, 22.201], [6.728, 2.778, 16.331], [1.25, 4.637, 17.97], [0.907, 6.411, 19.781], [1.034, 7.897, 15.557], [9.705, 4.787, 15.941], [0.691, 5.927, 15.432], [7.544, 2.666, 14.521], [4.798, 5.751, 12.841], [0.379, 1.365, 15.48], [8.437, 7.026, 13.792], [1.48, 2.435, 14.222], [9.703, 8.548, 15.418], [9.592, 2.827, 16.116], [4.139, 10.039, 16.404], [0.972, 2.76, 19.649], [3.71, 7.959, 17.925], [5.28, 4.295, 15.948], [3.676, 7.322, 13.166], [3.457, 1.049, 18.372], [5.16, 1.28, 16.237], [2.43, 6.329, 18.383], [6.219, 0.79, 17.917]]}, "structure_after_r2SCAN": {"cell_angstrom": [10.5, 10.5, 29.0], "elements": "Si O O O O Si O Si O O O O O O O O Si O O O O Si Si O Si Si Si Si O O O O O O O O O Si O O O Si Si O O O Si O Si Si Si Si O O Si O O O O O O O Si Si O O Si Si O Si O O Hf O O O Hf O O Hf O Hf Hf Hf O O O Hf Hf Hf O O O O O O O O O O O Hf O Hf Hf O O O Hf Hf O Hf O Hf O O O O O Hf Hf O O O O O Hf O O O O Hf Hf O Hf O O O O O O O Hf Hf O O O Sn Sn O Mg O Sn O O O O O O O Mg Sn O Sn Sn O", "tags": "1111100110011010000000000111011101111111110010011001101101101011000000012121111111212112121212121221222211211111112122222122211122122111222212221111111111111111111111", "positions_angstrom": [[10.521, 9.254, 10.852], [5.703, 3.748, 13.88], [7.733, 9.996, 12.756], [0.585, 7.785, 10.764], [3.838, 0.192, 10.193], [8.188, 0.898, 6.911], [1.486, 5.811, 5.263], [3.658, 10.54, 11.789], [2.186, 6.475, 12.418], [5.612, 6.841, 7.259], [10.018, 4.666, 8.522], [8.565, 3.507, 10.447], [9.442, 0.933, 14.31], [2.063, 1.444, 7.883], [9.007, 9.229, 10.26], [3.98, 1.221, 5.934], [5.26, 0.381, 6.505], [0.76, 6.857, 7.578], [5.217, 0.581, 8.105], [10.128, 4.132, 6.015], [8.543, 2.496, 7.238], [6.962, 6.324, 8.058], [1.515, 7.2, 6.172], [6.756, 0.891, 6.099], [4.861, 9.972, 9.213], [1.068, 6.354, 11.299], [9.872, 2.503, 10.766], [9.171, 0.256, 12.854], [9.312, 0.175, 5.937], [2.58, 1.118, 12.299], [7.685, 5.552, 11.764], [5.901, 3.75, 11.271], [3.102, 7.544, 6.385], [10.358, 9.756, 12.396], [5.505, 8.733, 13.764], [3.381, 3.602, 12.414], [6.28, 9.43, 9.862], [2.059, 2.632, 12.578], [1.118, 10.242, 10.148], [10.393, 1.794, 9.374], [6.711, 5.382, 9.38], [6.222, 10.158, 13.323], [1.259, 4.335, 5.976], [4.125, 8.691, 8.52], [1.505, 5.604, 9.909], [7.865, 5.227, 7.192], [2.407, 1.551, 6.252], [10.289, 5.632, 12.003], [8.891, 5.709, 12.788], [0.943, 5.465, 8.399], [9.067, 4.085, 7.271], [7.773, 9.172, 9.224], [5.157, 0.35, 12.33], [0.387, 9.993, 7.802], [8.636, 7.796, 14.986], [1.59, 10.121, 15.674], [1.448, 0.438, 5.556], [9.103, 1.493, 11.797], [7.066, 4.84, 17.779], [7.754, 7.709, 8.49], [0.774, 2.958, 11.556], [8.077, 10.421, 8.257], [7.224, 4.487, 10.646], [4.92, 4.234, 12.538], [0.643, 8.482, 5.619], [5.111, 9.277, 6.18], [0.287, 9.986, 6.178], [4.492, 8.036, 7.063], [2.027, 2.975, 5.518], [0.948, 0.635, 8.803], [1.867, 4.512, 7.479], [3.198, 9.042, 12.125], [9.225, 9.98, 21.898], [7.452, 8.781, 15.411], [5.344, 9.973, 23.385], [8.855, 4.493, 13.928], [10.779, 1.282, 19.198], [1.665, 7.991, 17.372], [9.517, 10.013, 19.785], [5.503, 8.22, 15.867], [5.503, 6.377, 15.624], [5.499, 8.226, 19.365], [1.391, 1.219, 22.996], [2.793, 10.083, 17.348], [8.11, 1.231, 21.615], [4.218, 6.489, 19.775], [9.38, 8.291, 17.932], [6.642, 1.226, 23.009], [8.16, 6.539, 18.154], [3.982, 6.464, 21.904], [6.726, 2.799, 19.179], [2.536, 9.966, 23.423], [9.478, 6.435, 19.747], [5.345, 6.468, 23.386], [6.734, 6.507, 19.623], [2.537, 6.464, 23.423], [9.234, 1.12, 17.801], [7.79, 6.48, 23.437], [2.54, 2.965, 23.422], [9.56, 4.852, 17.719], [5.395, 4.724, 21.421], [1.393, 8.217, 23.0], [5.391, 1.221, 21.424], [1.392, 4.716, 22.999], [3.06, 3.079, 17.976], [6.79, 8.208, 17.729], [5.348, 2.976, 23.378], [8.648, 6.487, 16.014], [8.222, 3.059, 17.766], [10.866, 8.288, 19.275], [6.475, 0.89, 14.398], [5.489, 1.081, 19.354], [4.18, 2.867, 16.204], [10.906, 4.715, 19.307], [10.638, 1.231, 21.412], [3.224, 7.781, 14.891], [10.642, 8.225, 21.416], [5.395, 8.216, 21.426], [10.595, 9.98, 23.37], [6.641, 4.726, 23.011], [9.228, 6.48, 21.904], [1.524, 1.576, 17.241], [8.113, 8.228, 21.619], [7.791, 2.977, 23.431], [7.787, 9.977, 23.428], [1.451, 10.041, 18.999], [5.693, 4.703, 19.31], [6.82, 9.926, 19.7], [2.864, 1.216, 21.608], [10.596, 6.474, 23.377], [9.475, 3.036, 19.633], [9.226, 2.98, 21.9], [3.981, 9.967, 21.906], [4.274, 9.862, 19.805], [8.108, 9.909, 18.185], [4.33, 4.882, 17.779], [10.639, 4.728, 21.415], [2.868, 8.215, 21.614], [8.112, 4.733, 21.62], [2.864, 4.716, 21.609], [4.255, 3.069, 19.713], [10.598, 2.976, 23.372], [6.644, 8.224, 23.013], [3.98, 2.968, 21.901], [6.987, 2.887, 16.106], [1.812, 4.786, 17.731], [1.485, 6.564, 19.525], [1.304, 8.008, 15.338], [9.98, 4.922, 15.626], [0.977, 6.035, 15.179], [7.487, 2.847, 14.178], [4.881, 5.868, 12.502], [0.555, 1.448, 15.406], [8.639, 7.125, 13.515], [1.497, 2.631, 14.118], [9.998, 8.65, 15.094], [9.851, 2.994, 16.077], [4.424, 10.158, 16.052], [1.503, 2.922, 19.437], [4.162, 8.122, 17.689], [5.462, 4.461, 15.817], [3.828, 7.419, 13.015], [3.882, 1.15, 18.111], [5.467, 1.388, 16.018], [2.973, 6.457, 18.113], [6.542, 0.672, 17.56]]}, "run_times": ["melt and quench of 2 cells with the learned potential PET-MAD, 64 runs (166 atoms): 2,126 to 6,181 s each on 4 vCPUs (AMD EPYC, Intel Xeon).", "r²SCAN relaxation, 127 runs (166 atoms): 137 to 1,280 s each on 16 vCPUs (AMD EPYC, Intel Xeon).", "HSE06 single point, 4 runs (166 atoms): 487 to 764 s each on 16 vCPUs (AMD EPYC, Intel Xeon)."]}